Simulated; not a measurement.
{"formula": "Ag2BeGeS4", "space_group": "I-4", "property": "elastic stiffness", "method": {"name": "r²SCAN, from the stresses under strains of about 1% with the atoms relaxed, at 0 K", "program": "dft", "known_error": "In our tests of r²SCAN on semiconductors and insulators without moments, the bulk modulus was typically 6% from the measured one (167 crystals), and the shear modulus 4%, mostly too high (57)."}, "notes": ["The constants are the independent ones, in Voigt's notation, with x along a and y in the plane of a and b.", "The first three moduli are a polycrystal's, as Hill's means of Reuss's and Voigt's bounds, and they give the sound speeds and the Debye temperature. The hydrostatic bulk modulus is a single crystal's, in the limit of zero pressure. The minimum conductivity is Cahill's estimate of what vibrations alone would carry in the same solid fully disordered, at high temperature, and isn't the crystal's.", "An elastically stable crystal can still have unstable vibrations.", "The remaining notes are on the crystal's structure and ground state.", "r²SCAN puts Cu's and Ag's filled d levels too high, so such a compound's gap is typically 0.6 to 1.1 eV too narrow, and can close."], "values": {"bulk_modulus_GPa": 71.0, "shear_modulus_GPa": 22.2, "young_modulus_GPa": 60.3, "poisson_ratio": 0.36, "elastically_stable": true, "elastic_constants_GPa": {"C11": 98.8, "C12": 62.1, "C13": 60.1, "C33": 81.3, "C44": 23.8, "C66": 37.3, "C16": -0.1}, "density_g_per_cm3": 4.47, "hydrostatic_bulk_modulus_GPa": 70.4, "bulk_modulus_bounds_GPa": [70.4, 71.5], "shear_modulus_bounds_GPa": [20.9, 23.4], "universal_anisotropy_index": 0.61, "bulk_over_shear_modulus": 3.2, "young_moduli_along_x_y_z_GPa": [48.6, 48.6, 36.4], "linear_compressibilities_along_x_y_z_per_TPa": [3.62, 3.62, 6.95], "longitudinal_sound_speed_km_per_s": 4.74, "transverse_sound_speed_km_per_s": 2.23, "mean_sound_speed_km_per_s": 2.51, "debye_temperature_K": 276, "minimum_lattice_thermal_conductivity_W_per_m_K": 0.7}, "structure": {"cell": {"a": 5.668, "c": 9.839}, "sites": [["Ag", "2a", 0, 0, 0], ["Ag", "2c", 0, 0.5, 0.25], ["Be", "2b", 0, 0, 0.5], ["Ge", "2d", 0, 0.5, 0.75], ["S", "8g", 0.1941, 0.2425, 0.6193]], "relaxed_in": "r²SCAN", "starting_structure": "a calculated one, made by putting other elements into a structure from the Materials Project or the Crystallography Open Database and relaxing it with the learned potential PET-OMat"}, "ground_state": {"method": "r²SCAN", "program": "dft", "energy_above_hull_meV_per_atom": 0, "magnetic_order": "none"}, "run_times": {"this_property": ["r²SCAN relaxation in a fixed cell for the elastic constants, 4 runs (8 atoms, 5×5×5 k-mesh): from 15 s (5 steps) to 33 s (7 steps) on 16 vCPUs, summing to 97 s.", "r²SCAN relaxation in a fixed cell for the elastic constants (8 atoms, 5×5×5 k-mesh, 1 step): 13 s on 4 vCPUs (Intel Xeon).", "Together these used 27 vCPU-minutes."]}}